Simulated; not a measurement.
{"formula": "SrAlGe", "space_group": "P-6m2", "property": "pair of antisites", "of": {"defect": "Al and Ge on each other's sites", "charge": 0}, "method": {"name": "r²SCAN supercell, relaxed in a fixed cell", "program": "dft", "known_error": "It wasn't checked against measurement; in our tests larger cells changed it by up to 0.52 eV, and may change it by more where the two atoms aren't neighbours or leave their sites."}, "notes": ["Two nearby atoms of unlike elements, from among Al, Ge and Sr, were exchanged in a supercell of 54 atoms that repeats every 9.5 Å, and all atoms were relaxed in the fixed cell."], "values": {"energy_to_exchange_two_nearby_atoms_eV": 0.69}, "structure": {"cell": {"a": 4.298, "c": 4.772}, "sites": [["Sr", "1a", 0, 0, 0], ["Al", "1d", "1/3", "2/3", 0.5], ["Ge", "1f", "2/3", "1/3", 0.5]], "relaxed_in": "r²SCAN", "starting_structure": "a calculated one from the Materials Project"}, "ground_state": {"method": "r²SCAN", "program": "dft", "energy_above_hull_meV_per_atom": 0, "magnetic_order": "none"}, "notes_on_the_results": {"notes": ["The cheapest pair that stays exchanged is Al–Ge (2.48 Å), whose exchange takes 0.69 eV.", "The mean distance to the atoms that were nearest to each site goes from 2.48 to 2.50 Å with Ge on Al's site (2 Ge and 1 Al) and from 2.48 to 2.49 Å with Al on Ge's site (1 Ge and 2 Al).", "A learned potential (PET-OMat) gave DFT its first guesses, and found no other low minimum by pushing the atoms around this pair, leaving aside any in which it goes back. Also relaxed: Al–Sr (5.51 Å) from its first guess, 2.49 eV higher; Al–Sr (5.51 Å) from a pushed guess, 2.53 eV higher; Ge–Sr (5.51 Å), 3.41 eV higher. Part of that comparison is only on the relaxation's coarser k-points. Al–Sr (3.44 Å) and Ge–Sr (3.44 Å) don't count, since on relaxing one of the two atoms goes back to its own site."]}, "run_times": {"this_property": ["The learned potential PET-OMat, relaxations of a supercell with an antisite pair, 2 runs (54 atoms): 32 s (3 defect positions) and 62 s (2 defect positions) on 16 vCPUs (AMD EPYC).", "r²SCAN relaxation in a fixed cell, 8 runs (54 atoms, 3×3×3 k-mesh): from 49 s (5 steps) to 3.5 min (19 steps) on 16 vCPUs (AMD EPYC), summing to 14 min.", "r²SCAN single point, 2 runs (3 atoms): 5 s (486 k-points) and 8 s (2,700 k-points) on 4 vCPUs (AMD EPYC).", "r²SCAN single point, 4 runs (54 atoms, 150 k-points): 2.1 to 4.7 min each on 16 vCPUs (AMD EPYC), summing to 15 min.", "Together these used 8.1 vCPU-hours.", "Its runs, timed or not, include those on the perfect crystal."]}}